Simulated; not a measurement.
{"property": "core-level binding energies and their shifts (XPS)", "surface": "bare Mo(110)", "species": "What this step leaves on the surface.", "step": "Dissociative adsorption, on bare Mo(110): Si₂H₆ dissociates at its bond to SiH₃", "equation": "Si₂H₆ → SiH₃* + SiH₃*", "notation": "A star marks what is bound to the surface. SiH₃ is silyl.", "molecules": ["Si₂H₆, disilane"], "structure_from": "r²SCAN+rVV10 in our DFT code relaxed it, after a search with a learned potential. In that functional the step's energy is -5.11 eV, where a negative one is downhill. That doesn't show that the step occurs, and the product may have lower forms.", "series": ["Core levels after a step on several surfaces: Si₂H₆ dissociates at its bond to SiH₃, changing the surface", "Core levels after a step on bare Mo(110): SiH₃L dissociates at its bond to L, changing the ligand L"], "slab": "The slab was cut from the bulk crystal, with 4 atomic layers. The lowest 2 are held at the bulk's places. Here its cell has 64 Mo, 2 Si and 6 H in all, on 1.12 nm², which makes 0.89 of the added species per nm².", "definition": "A binding energy is the energy that takes one electron out of that atom's core shell, with the other electrons relaxed and the nuclei held, as in the main line of an X-ray photoelectron spectrum (XPS). It counts from the Fermi level. For a shift from a gas, the clean face's work function is added. A shift is this line less the other, so that a positive one is a higher binding energy. Its initial-state part is the change in the depth of the shell's Kohn–Sham level without a hole, and its final-state part is the rest, which is negative where the hole is better screened. Satellites, multiplets and vibrations are left out.", "method": "Plane-wave PAW DFT in VASP 6.6.1, in r²SCAN, RPBE and PBEsol, all on that one structure, with a cutoff of 450 eV, real-space projectors, Gaussian smearing of 0.15 eV, a Γ-centred 3×3 mesh, and the Coulomb kernel cut off across the vacuum. The PAW files are Mo_sv, Si_GW and H. Each energy is the difference of two self-consistent total energies, with and without the hole (ΔSCF). The hole is spherical and has no spin, and the rest of the core is frozen. The runs have no spin. The electron goes to the Fermi level. Our own classical correction, for a charge and its mirror image with the calculated dipole, takes out the repulsion of the hole's periodic images. Charges are Bader's, from critic2, and count the hole's own. They're only a rough guide to a shift, since a hole makes its atom's basin swell, and the border between two atoms of one element moves easily. So a species' gain of Bader electrons overstates what the hole draws from the slab, most of all where its atom is bonded to the surface. A bond here is a distance within about 0.4 Å of the sum of two covalent radii. For H that is 0.3 Å, but one of the species' that bridges to the surface stays bonded until it's about a fifth further off than in the free molecule.", "scale": "The calculation gives only differences, so each functional is made to match one measured line of each element, which no shift depends on: Si 2p3/2 at 107.1 eV in SiH4 gas (our estimate from the 107.3 eV that Ozaki et al., 2016 give for Si 2p, which we take for the doublet's centre); Mo 3d5/2 at 227.9 eV from the Fermi level in molybdenum (as given by the X-Ray Data Booklet).", "known_errors": "Our lab check was on faces of metals, clean and with atoms or small molecules. r²SCAN missed 19 measured shifts of the substrate's own top atoms by 0.07 eV on average, or 20% of their mean size (RPBE by 0.06 eV and PBEsol by 0.06 eV), and by 0.1 at most, and had the right sign in 15 of the 15 of 0.2 eV or more. It missed 34 binding energies by 0.20 eV on average, or 0.05% (RPBE by 0.26 eV and PBEsol by 0.27 eV), and by 0.7 at most. In a change of those from one species or surface to another it missed by 0.29 eV, or 23% of the changes' mean size. That met our own marks. It had no case like this one, with such a species on this sort of substrate, so these values' errors may be larger. On the molecules by which we chose the PAW files, r²SCAN's shifts differed on average from those of all-electron PySCF, whose whole core relaxes, by 0.18 eV for Si (7%; 6 molecules; 0.11 eV in the final-state part alone) and 0.17 eV for Mo (3%; 4 molecules; 0.04 eV in the final-state part alone). In tests on Al, Cu or Ru, a line moved by 0.02 eV on average and 0.07 at most with the holes twice as far apart, at the same coverage (6 holes, in PBEsol); by 0.01 eV on average and 0.02 at most with a finer k-mesh (6 holes, in PBEsol); by 0.04 eV on average and 0.14 at most with a cutoff of 600 eV and exact projectors (6 holes, in r²SCAN). At the top of a tall species the holes' distance moved one by 0.11 eV. No thicker slab of a metal was tested. No shift of a surface species from a free molecule was checked against measurements, and such a one also has the error of the face's vacuum level. The lines are for this coverage, and include the field of the species in the other cells. In three PBEsol tests outside metals, a quarter of the coverage moved a line by 0.14 to 0.37 eV, or 14 to 27% of the species' change to the vacuum level. A line also depends on its structure: bonds 0.02 Å shorter moved one molecule's Hf 4f by 0.22 eV.", "substrate": {"about": "Its own lines are of a hole in a supercell of 64 atoms of the bulk crystal, at the slab's calculated lattice. The scales' crystals have lattices of their own, so even a pure metal's line can differ a little from the one that sets its scale.", "binding_energy_eV": {"Mo 3d5/2": {"r²SCAN": 227.9, "RPBE": 227.9, "PBEsol": 227.9}}, "clean_face's_work_function_eV": {"r²SCAN": 4.63, "RPBE": 4.45, "PBEsol": 4.74}, "work_function_with_the_species_in_r²SCAN_eV": 4.38}, "lines": [{"line": "Si 2p3/2", "atom": "Si1", "which_is": "Si in SiH3, bonded to 3 H, and to 3 Mo of the surface", "atoms_like_it_with_itself": 2, "bond_lengths_ang": {"H": [1.49, 1.72, 1.72], "surface Mo": [2.51, 2.53, 2.53]}, "height_over_the_clean_face's_outermost_heavy_atom_ang": 2.0, "binding_energy_eV": {"r²SCAN": 99.76, "RPBE": 99.81, "PBEsol": 99.85}, "shifts": [{"from": "free Si2H6's Si bonded to 3 H and Si", "eV": {"r²SCAN": -2.19, "RPBE": -2.32, "PBEsol": -2.03}, "initial-state_part_in_r²SCAN_eV": 1.01, "final-state_part_in_r²SCAN_eV": -3.2}], "in_r²SCAN": {"bader_charge_without_and_with_the_hole_e": [1.2, 0.2], "species'_gain_of_bader_electrons_with_the_hole": 1.1, "correction_for_the_hole's_images_already_included_eV": 0.0}}, {"line": "Mo 3d5/2", "atom": "Mo2", "which_is": "surface Mo bonded to H and 10 Mo, and to Si of the species", "atoms_like_it_with_itself": 4, "bond_lengths_ang": {"H": [1.85], "Mo": "2.71 to 3.17", "species Si": [2.53]}, "height_over_the_clean_face's_outermost_heavy_atom_ang": 0.0, "binding_energy_eV": {"r²SCAN": 227.65, "RPBE": 227.66, "PBEsol": 227.64}, "shifts": [{"from": "the substrate's own line", "eV": {"r²SCAN": -0.24, "RPBE": -0.24, "PBEsol": -0.25}, "initial-state_part_in_r²SCAN_eV": -0.21, "final-state_part_in_r²SCAN_eV": -0.03}], "in_r²SCAN": {"bader_charge_without_and_with_the_hole_e": [0.12, -0.36], "correction_for_the_hole's_images_already_included_eV": 0.0}}, {"line": "Mo 3d5/2", "atom": "Mo3", "which_is": "surface Mo bonded to 10 Mo, and to 2 Si of the species", "atoms_like_it_with_itself": 1, "bond_lengths_ang": {"Mo": "2.74 to 3.20", "species Si": [2.51, 2.51]}, "height_over_the_clean_face's_outermost_heavy_atom_ang": 0.2, "binding_energy_eV": {"r²SCAN": 227.73, "RPBE": 227.71, "PBEsol": 227.7}, "shifts": [{"from": "the substrate's own line", "eV": {"r²SCAN": -0.17, "RPBE": -0.19, "PBEsol": -0.2}, "initial-state_part_in_r²SCAN_eV": -0.15, "final-state_part_in_r²SCAN_eV": -0.02}], "in_r²SCAN": {"bader_charge_without_and_with_the_hole_e": [0.18, -0.35], "correction_for_the_hole's_images_already_included_eV": 0.0}}], "agreement_of_the_functionals": {"shifts_whose_sign_they_agree_on": 3, "shifts_whose_sign_they_disagree_on": 0, "their_mean_span": "0.11 eV, or 13% of the shifts' mean size"}, "clean_face's_top_atoms'_binding_energies_in_r²SCAN_eV": ["Mo bonded to 10 Mo, 0.0 Å deep: 227.71", "Mo bonded to 14 Mo, 2.1 Å deep: 228.03"], "structure": {"about": "In Å, with z along the outward normal. The atoms with lines are numbered, and the rest of the species and the slab's nearest atoms follow.", "cell_ang": [[10.891, 0.0, 0.0], [-3.63, 10.268, 0.0], [0.0, 0.0, 21.0]], "atoms": ["Si1 0.00 0.00 0.00", "Mo2 4.18 -1.01 -1.91", "Mo3 1.44 -1.02 -1.79", "Si 2.88 -2.04 0.00", "H 2.89 -3.75 -0.15", "H 4.50 -1.47 -0.15", "H 2.94 -2.08 1.48", "H -1.62 -0.57 -0.15", "H 0.00 1.72 -0.15", "H -0.06 0.05 1.48", "Mo 0.54 1.56 -1.92", "Mo 2.35 -3.60 -1.91", "Mo -1.29 -1.03 -1.91", "Mo 3.24 -2.29 -4.11", "Mo 6.89 -1.02 -1.95", "Mo 5.09 0.28 -4.12", "Mo 3.26 1.55 -1.97", "Mo 5.12 -3.62 -1.95", "Mo 0.53 -2.31 -4.09", "Mo 2.35 0.27 -4.09", "Mo 8.66 1.58 -1.95", "Mo 3.26 -6.15 -1.95", "Mo 5.97 -2.30 -4.08", "Mo 5.98 1.55 -1.96", "Mo -0.37 -3.58 -1.97", "Mo -0.35 0.25 -4.11"]}, "run_times": ["the ground state of a slab in VASP, in PBEsol and then RPBE and then r²SCAN (72 atoms): 1,744 s on 16 vCPUs (AMD EPYC).", "a core hole of a slab in VASP, in PBEsol and then RPBE and then r²SCAN, 3 runs (72 atoms): 1,874 to 3,820 s each on 16 vCPUs (AMD EPYC)."]}